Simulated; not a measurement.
{"formula": "AgAu4Bi", "space_group": "F-43m", "property": "Bader charges", "method": {"name": "r²SCAN, with Bader's analysis of the density", "program": "our DFT code", "known_error": "In our tests on over 100 crystals, our DFT code's and VASP's mean charges of an element differed by 0.01 e in the median, and by about 0.3 e at most, in perchlorates, where our DFT code's match a calculation with all the electrons."}, "notes": ["A Bader charge is not an oxidation state: in a salt it's usually smaller, and in an alloy it also counts how the atoms share the space.", "Our own script averages the atoms' charges, and gives any maximum of the density on a bond between two like atoms of a non-metal or metalloid to those atoms.", "Electrons between the atoms, as in an electride, count as an atom's unless the density has a maximum there.", "The values leave out spin–orbit coupling."], "structure": {"cell": {"a": 7.859}, "sites": [["Ag", "4a", 0, 0, 0], ["Au", "16e", 0.6255, 0.6255, 0.6255], ["Bi", "4c", 0.25, 0.25, 0.25]], "relaxed_in": "r²SCAN", "starting_structure": "a calculated one from the Alexandria database"}, "values": {"mean_charges_e": {"Ag": 0.27, "Au": -0.23, "Bi": 0.64}, "mean_basin_volumes_Å3": {"Ag": 19.2, "Au": 19.6, "Bi": 23.7}}, "ground_state": {"method": "r²SCAN", "program": "our DFT code", "energy_above_hull_meV_per_atom": 109, "magnetic_order": "none"}, "run_times": {"this_property": ["Our DFT code, r²SCAN single point with Bader charges (6 atoms, 9×9×9 k-mesh): 17 s on 4 vCPUs (Intel Xeon)."]}}